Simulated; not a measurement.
{"formula": "Rb6AuI5", "space_group": "C2/m", "property": "relaxed structure and formation energy", "method": {"name": "r²SCAN+rVV10", "program": "our DFT code"}, "notes": ["A learned potential took the relaxation's first steps, and DFT finished it. No distortion of lower symmetry was looked for, except any that an order of spins or orbitals brings, so the crystal may be unstable against one.", "The values with spin–orbit coupling rest on a further run, with no atom moved. All the others leave it out. In our tests on six compounds, our DFT code and VASP differed by 0.01 eV per atom on average in the coupling's effect on the formation energy.", "The hull is built from a list of measured and predicted phases of these elements, in the same method. Most of those were relaxed by a learned potential and then loosely by DFT, which in a few left the potential's cell as it was.", "In our tests the cohesive energies of 22 transition metals missed by 0.4 eV per atom on average, and a compound carries its elements' errors in proportion.", "A label such as Rb1 counts that element's sites, in the structure's order.", "The formation energy is relative to bcc Rb, fcc Au and solid I₂.", "Our list of phases has no other structure of this formula, so none was compared.", "In our tests on compounds of Rh, Ir, Pd, Pt or Au with oxygen or a halogen, the gap in r²SCAN+rVV10 was typically 30 to 50% narrower than HSE06's, which may itself be too wide.", "With spin–orbit coupling a gap in r²SCAN+rVV10 is usually too narrow, so it needn't be nearer the real one than the gap without."], "structure": {"cell": {"a": 8.861, "b": 15.347, "c": 8.861, "beta": 109.5}, "sites": [["Rb", "4i", 0.2417, 0, 0.7534], ["Rb", "8j", 0.2433, 0.1621, 0.2442], ["Au", "2a", 0, 0, 0], ["I", "2d", 0, 0.5, 0.5], ["I", "4g", 0, 0.334, 0], ["I", "4h", 0, 0.1699, 0.5]], "relaxed_in": "r²SCAN+rVV10", "before_relaxation": {"source": "a calculated one from the Alexandria database", "space_group": "C2/m", "cell": {"a": 9.11, "b": 15.745, "c": 9.09, "beta": 109.42}, "sites": [["Rb", "4i", 0.2447, 0, 0.7542], ["Rb", "8j", 0.2459, 0.1635, 0.247], ["Au", "2a", 0, 0, 0], ["I", "2d", 0, 0.5, 0.5], ["I", "4g", 0, 0.3332, 0], ["I", "4h", 0, 0.1675, 0.5]]}}, "values": {"formation_energy_eV_per_atom": -1.446, "energy_above_hull_meV_per_atom": 23, "cohesive_energy_eV_per_atom": 2.78, "band_gap_eV": 4.19, "gap_is_direct": true, "least_direct_gap_eV": 4.19, "density_g_per_cm3": 3.93, "volume_Å3_per_atom": 47.33, "magnetic_order": "none", "formation_energy_with_spin_orbit_eV_per_atom": -1.423, "band_gap_with_spin_orbit_eV": 4.01, "least_direct_gap_with_spin_orbit_eV": 4.01, "dimensions_of_bonding": 3, "is_polar": false, "nearest_neighbours_Å": {"Rb–Au": 3.52, "Rb–I": 3.61}, "neighbours": {"Rb1": "1 Au at 3.53 Å and 5 I (2 at 3.63, 2 at 3.64 and 1 at 3.70 Å)", "Rb2": "1 Au at 3.52 Å and 5 I (2 at 3.61, 2 at 3.63 and 1 at 3.68 Å)", "Au": "6 Rb (4 at 3.52 and 2 at 3.53 Å) [octahedron]", "I1": "6 Rb (4 at 3.61 and 2 at 3.70 Å)", "I2": "6 Rb at 3.63 Å", "I3": "6 Rb (2 at 3.61, 2 at 3.64 and 2 at 3.68 Å)"}, "lowest_mixture_of_other_formulas": [{"formula": "RbI", "space_group": "Fm-3m", "share_of_atoms": 0.833, "formation_energy_eV_per_atom": -1.71, "structure_is_from": "the Materials Project"}, {"formula": "RbAu", "space_group": "Cmcm", "share_of_atoms": 0.167, "formation_energy_eV_per_atom": -0.26, "structure_is_from": "Alexandria"}], "energy_above_that_mixture_meV_per_atom": 23}, "notes_on_the_results": {"notes": ["The RbAu in the mixture lies 20 meV per atom below a measured form, which is in space group Pm-3m (COD 1517938).", "The relaxed crystal is itself among the listed phases, one from Alexandria.", "No moments survive from a start with parallel spins.", "The band gap is direct, at the zone-boundary point k = (0, 0, 0.5). Here k is in the reciprocal axes of the conventional cell."], "on_the_method": {"known_error": "On compounds with a large volume per atom in our tests, it missed measured formation enthalpies by 0.06 eV per atom and volumes by 1.7% on average. Its competing phases and elements may have used any of our builds. Put on one zero, their energies agreed within 0.13 meV per atom in nine of ten, but about one magnetic run in fifty ended in another state."}}, "run_times": {"relaxation_and_ground_state": ["The learned potential PET-MAD, first guess at the structure, which DFT may not use (12 atoms): 12 s on 4 vCPUs (AMD EPYC).", "Our DFT code, r²SCAN+rVV10 single point (12 atoms, 3×3×3 k-mesh, spin-polarised): 9 s on 16 vCPUs (Intel Xeon).", "Our DFT code, r²SCAN+rVV10 single point (12 atoms, 16 k-points): 16 s on 4 vCPUs (Intel Xeon).", "Our DFT code, r²SCAN+rVV10 relaxation, 2 runs (12 atoms): 11 s (84 k-points, 2 steps) and 18 s (3×3×3 k-mesh, 5 steps) on 16 vCPUs (Intel Xeon).", "Our DFT code, r²SCAN+rVV10 single point with band energies, 3 runs (12 atoms, 3×3×3 k-mesh): from 7 s (bands at 52 k-points) to 24 s (bands at 53 k-points) on 16 vCPUs, summing to 48 s.", "Our DFT code, r²SCAN+rVV10+SOC single point with band energies, 2 runs (12 atoms, 16 k-points): 21 s (bands at 11 k-points) and 34 s (with a search for the band edges over many further k-points) on 16 vCPUs (Intel Xeon).", "Together these used 39 vCPU-minutes."]}}